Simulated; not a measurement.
{"formula": "V4ZnAl", "space_group": "P4/mmm", "property": "Bader charges", "method": {"name": "r²SCAN, with Bader's analysis of the density", "program": "our DFT code", "known_error": "In our tests on over 100 crystals, our DFT code's and VASP's mean charges of an element differed by 0.01 e in the median, and by about 0.3 e at most, in perchlorates, where our DFT code's match a calculation with all the electrons."}, "notes": ["Sites are numbered by element in the order of the structure's list, and are given only where an element's atoms differ by 0.05 e or more.", "A Bader charge is not an oxidation state: in a salt it's usually smaller, and in an alloy it also counts how the atoms share the space.", "Our own script averages the atoms' charges, and gives any maximum of the density on a bond between two like atoms of a non-metal or metalloid to those atoms.", "Electrons between the atoms, as in an electride, count as an atom's unless the density has a maximum there.", "The remaining notes are on the crystal's structure and ground state.", "r²SCAN can give a metal moments that are too large, or that the real one lacks, and can choose the wrong order."], "structure": {"cell": {"a": 3.097, "c": 8.744}, "sites": [["V", "2g", 0, 0, 0.3193], ["V", "2h", 0.5, 0.5, 0.1688], ["Zn", "1a", 0, 0, 0], ["Al", "1d", 0.5, 0.5, 0.5]], "relaxed_in": "r²SCAN", "starting_structure": "a calculated one from the Alexandria database"}, "values": {"mean_charges_e": {"V": 0.24, "Zn": -0.77, "Al": -0.19}, "charges_of_unlike_sites_e": {"V1": 0.13, "V2": 0.36}, "mean_basin_volumes_Å3": {"V": 13.2, "Zn": 15.7, "Al": 15.3}}, "ground_state": {"method": "r²SCAN", "program": "our DFT code", "energy_above_hull_meV_per_atom": 124, "magnetic_order": "antiferromagnetic"}, "run_times": {"this_property": ["Our DFT code, r²SCAN single point with Bader charges (12 atoms, 484 k-points, spin-polarised): 22 s on 16 vCPUs (AMD EPYC)."]}}